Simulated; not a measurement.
{"series": "Selective deposition: a layer of toluidine [p-toluidine] on each surface", "what_changes": "the surface", "about": "These values are gathered from the members' own records, and the series may have further members that aren't given here. A pair of members is compared in the methods that have both. The methods disagree on it if two put it in opposite orders, each by more than any stated margin, and it's otherwise too close to tell if one is within that margin. Signs are counted likewise. A percentage is null where the mean size is within the margin. Agreement between methods doesn't show that they're right.", "quantities": [{"quantity": "the energy of adding the first molecule, in eV", "methods_and_checks": [{"for": ["amorphous HfO₂ with 6.7 OH per nm²", "amorphous SiO₂ with 4.1 OH per nm²"], "about": "Plane-wave PAW DFT on slabs in the DFT code, with no zero-point terms. Learned potentials proposed the packings, r²SCAN+rVV10 relaxed them, and any other method is a single point on those. Each energy is that of its own equation, and the full layer is by our own criterion. A lower packing may exist. This method's transition states missed our check against measurements: r²SCAN+rVV10 put 18 of 19, mostly of small molecules on silicon and metals, lower against the gas than experiments do, and was off by 0.38 eV on average (76% of their mean size, or 3.7 decades in a rate at 250 °C), and rev-vdW-DF2 by 0.30 eV (59%). A second check judged r²SCAN+rVV10's mean errors by pass marks that we fixed beforehand. Its measurements are mostly of small molecules, and its desorptions mostly of weakly bound ones, near 200 K. The 55 free-energy barriers to desorption from metals were 22% off, mostly too high, which passes, but is no better than guessing one value for all (rev-vdW-DF2 was 30% off, mostly too low, and misses). Without Au and Ag r²SCAN+rVV10's error is 32%, which would miss. The 31 on bare oxides and graphite were 18% off, which passes (rev-vdW-DF2 was 29% off, and misses). The 20 prefactors of desorption were 1.5 decades off, mostly too high, which only just passes, but is no better than guessing one value for all. The 16 free-energy barriers to a first reaction on metals were 26% off, mostly too low, which misses (rev-vdW-DF2 was 26% off, mostly too low, and misses). The 14 free-energy barriers to a layer's decomposition on metals were 51% off, mostly too high, which misses, and is no better than guessing one value for all (rev-vdW-DF2 was 50% off, and misses). The worst was four times too high, in a perfect layer that left its fragments no free site, and 3 more layers gave no value. The 10 chances that a precursor reacts at a collision were 4.2 decades off, too high in 8, which misses, and is no better than guessing one value for all (rev-vdW-DF2 was 4.0 decades off, too high in 8, and misses). About half of those references are our estimates from the dose that saturates a face, whereas the calculation is for its best site. The 12 chances that H₂ or CH₄ reacts at a collision with a metal were 1.6 decades off, too high in 12, which passes (rev-vdW-DF2 was 1.0 decades off, too high in 10, and passes). The 43 full layers' densities were 27% off, which misses. On metals the outcome was right for 42 of 43 molecules that react on heating, and 18 of 27 that leave whole, which misses. Another 5 of its slowest cases hadn't ended. No rate was checked for a precursor of Mo, Ru or Hf, on a native oxide, or for any precursor on a layer. These are calculated steps on ideal slabs, and no forecast of whether or where a film grows, even where the methods agree. A rule that we built on such steps called 22 of 50 published cases of selective deposition rightly (44%), where always saying “no selectivity” gets 25."}, {"for": ["bare Cu(111)", "bare Mo(110)", "bare Ru(0001)", "bare TiN(100)", "bare W(110)"], "about": "Plane-wave PAW DFT on slabs in the DFT code, with no zero-point terms. Learned potentials proposed the packings, r²SCAN+rVV10 relaxed them, and any other method is a single point on those. Each energy is that of its own equation, and the full layer is by our own criterion. A lower packing may exist. This method's transition states missed our check against measurements: r²SCAN+rVV10 put 18 of 19, mostly of small molecules on silicon and metals, lower against the gas than experiments do, and was off by 0.38 eV on average (76% of their mean size, or 3.7 decades in a rate at 250 °C), and rev-vdW-DF2 by 0.30 eV (59%). A second check judged r²SCAN+rVV10's mean errors by pass marks that we fixed beforehand. Its measurements are mostly of small molecules, and its desorptions mostly of weakly bound ones, near 200 K. The 55 free-energy barriers to desorption from metals were 22% off, mostly too high, which passes, but is no better than guessing one value for all (rev-vdW-DF2 was 30% off, mostly too low, and misses). Without Au and Ag r²SCAN+rVV10's error is 32%, which would miss. The 31 on bare oxides and graphite were 18% off, which passes (rev-vdW-DF2 was 29% off, and misses). The 20 prefactors of desorption were 1.5 decades off, mostly too high, which only just passes, but is no better than guessing one value for all. The 16 free-energy barriers to a first reaction on metals were 26% off, mostly too low, which misses (rev-vdW-DF2 was 26% off, mostly too low, and misses). The 14 free-energy barriers to a layer's decomposition on metals were 51% off, mostly too high, which misses, and is no better than guessing one value for all (rev-vdW-DF2 was 50% off, and misses). The worst was four times too high, in a perfect layer that left its fragments no free site, and 3 more layers gave no value. The 10 chances that a precursor reacts at a collision were 4.2 decades off, too high in 8, which misses, and is no better than guessing one value for all (rev-vdW-DF2 was 4.0 decades off, too high in 8, and misses). About half of those references are our estimates from the dose that saturates a face, whereas the calculation is for its best site. The 12 chances that H₂ or CH₄ reacts at a collision with a metal were 1.6 decades off, too high in 12, which passes (rev-vdW-DF2 was 1.0 decades off, too high in 10, and passes). The 43 full layers' densities were 27% off, which misses. On metals the outcome was right for 42 of 43 molecules that react on heating, and 18 of 27 that leave whole, which misses. Another 5 of its slowest cases hadn't ended. No rate was checked for a precursor of Mo, Ru or Hf, on a native oxide, or for any precursor on a layer. The agreement is also counted without RPBE, for lack of a dispersion term. These are calculated steps on ideal slabs, and no forecast of whether or where a film grows, even where the methods agree. A rule that we built on such steps called 22 of 50 published cases of selective deposition rightly (44%), where always saying “no selectivity” gets 25."}], "members": [{"member": "amorphous HfO₂ with 6.7 OH per nm²", "note": "toluidine + OH* → C₇H₈N* + H₂O, up to 4.2 per nm². Its own record lists a doubt.", "r²SCAN+rVV10": 0.21, "rev-vdW-DF2": 0.32, "optB88-vdW": 0.21, "HSE06-D3(BJ)": 0.01, "ωB97M-V": 0.17}, {"member": "amorphous SiO₂ with 4.1 OH per nm²", "note": "toluidine + OH* → C₇H₈N* + H₂O, up to 3.4 per nm². Its own record lists a doubt.", "r²SCAN+rVV10": 0.06, "rev-vdW-DF2": 0.05, "optB88-vdW": -0.11, "HSE06-D3(BJ)": -0.11, "ωB97M-V": -0.03}, {"member": "bare Mo(110)", "note": "toluidine → C₇H₈N* + ½ H₂ (scission of one of its C–H bonds), up to 2.0 per nm².", "r²SCAN+rVV10": -3.72, "rev-vdW-DF2": -3.39, "optB88-vdW": -3.1, "RPBE": -1.18}, {"member": "bare Ru(0001)", "note": "toluidine → C₇H₈N* + ½ H₂ (scission of its N–H bond), up to 1.9 per nm².", "r²SCAN+rVV10": -2.99, "rev-vdW-DF2": -2.58, "optB88-vdW": -2.37, "RPBE": -0.38}, {"member": "bare TiN(100)", "note": "toluidine → C₇H₈N* + ½ H₂ (scission of its N–H bond at the face's N), up to 5.6 per nm². Its own record lists a doubt.", "r²SCAN+rVV10": -1.39, "rev-vdW-DF2": -1.08, "optB88-vdW": -1.31, "RPBE": 0.38}, {"member": "bare W(110)", "note": "toluidine → C₇H₈N* + ½ H₂ (scission of one of its C–H bonds), up to 2.0 per nm².", "r²SCAN+rVV10": -3.6, "rev-vdW-DF2": -3.09, "optB88-vdW": -2.75, "RPBE": -0.93}]}, {"quantity": "the mean energy of adding a molecule, up to the full layer, in eV", "methods_and_checks": [{"for": ["amorphous HfO₂ with 6.7 OH per nm²", "amorphous SiO₂ with 4.1 OH per nm²"], "about": "Plane-wave PAW DFT on slabs in the DFT code, with no zero-point terms. Learned potentials proposed the packings, r²SCAN+rVV10 relaxed them, and any other method is a single point on those. Each energy is that of its own equation, and the full layer is by our own criterion. A lower packing may exist. This method's transition states missed our check against measurements: r²SCAN+rVV10 put 18 of 19, mostly of small molecules on silicon and metals, lower against the gas than experiments do, and was off by 0.38 eV on average (76% of their mean size, or 3.7 decades in a rate at 250 °C), and rev-vdW-DF2 by 0.30 eV (59%). A second check judged r²SCAN+rVV10's mean errors by pass marks that we fixed beforehand. Its measurements are mostly of small molecules, and its desorptions mostly of weakly bound ones, near 200 K. The 55 free-energy barriers to desorption from metals were 22% off, mostly too high, which passes, but is no better than guessing one value for all (rev-vdW-DF2 was 30% off, mostly too low, and misses). Without Au and Ag r²SCAN+rVV10's error is 32%, which would miss. The 31 on bare oxides and graphite were 18% off, which passes (rev-vdW-DF2 was 29% off, and misses). The 20 prefactors of desorption were 1.5 decades off, mostly too high, which only just passes, but is no better than guessing one value for all. The 16 free-energy barriers to a first reaction on metals were 26% off, mostly too low, which misses (rev-vdW-DF2 was 26% off, mostly too low, and misses). The 14 free-energy barriers to a layer's decomposition on metals were 51% off, mostly too high, which misses, and is no better than guessing one value for all (rev-vdW-DF2 was 50% off, and misses). The worst was four times too high, in a perfect layer that left its fragments no free site, and 3 more layers gave no value. The 10 chances that a precursor reacts at a collision were 4.2 decades off, too high in 8, which misses, and is no better than guessing one value for all (rev-vdW-DF2 was 4.0 decades off, too high in 8, and misses). About half of those references are our estimates from the dose that saturates a face, whereas the calculation is for its best site. The 12 chances that H₂ or CH₄ reacts at a collision with a metal were 1.6 decades off, too high in 12, which passes (rev-vdW-DF2 was 1.0 decades off, too high in 10, and passes). The 43 full layers' densities were 27% off, which misses. On metals the outcome was right for 42 of 43 molecules that react on heating, and 18 of 27 that leave whole, which misses. Another 5 of its slowest cases hadn't ended. No rate was checked for a precursor of Mo, Ru or Hf, on a native oxide, or for any precursor on a layer. These are calculated steps on ideal slabs, and no forecast of whether or where a film grows, even where the methods agree. A rule that we built on such steps called 22 of 50 published cases of selective deposition rightly (44%), where always saying “no selectivity” gets 25."}, {"for": ["bare Cu(111)", "bare Mo(110)", "bare Ru(0001)", "bare TiN(100)", "bare W(110)"], "about": "Plane-wave PAW DFT on slabs in the DFT code, with no zero-point terms. Learned potentials proposed the packings, r²SCAN+rVV10 relaxed them, and any other method is a single point on those. Each energy is that of its own equation, and the full layer is by our own criterion. A lower packing may exist. This method's transition states missed our check against measurements: r²SCAN+rVV10 put 18 of 19, mostly of small molecules on silicon and metals, lower against the gas than experiments do, and was off by 0.38 eV on average (76% of their mean size, or 3.7 decades in a rate at 250 °C), and rev-vdW-DF2 by 0.30 eV (59%). A second check judged r²SCAN+rVV10's mean errors by pass marks that we fixed beforehand. Its measurements are mostly of small molecules, and its desorptions mostly of weakly bound ones, near 200 K. The 55 free-energy barriers to desorption from metals were 22% off, mostly too high, which passes, but is no better than guessing one value for all (rev-vdW-DF2 was 30% off, mostly too low, and misses). Without Au and Ag r²SCAN+rVV10's error is 32%, which would miss. The 31 on bare oxides and graphite were 18% off, which passes (rev-vdW-DF2 was 29% off, and misses). The 20 prefactors of desorption were 1.5 decades off, mostly too high, which only just passes, but is no better than guessing one value for all. The 16 free-energy barriers to a first reaction on metals were 26% off, mostly too low, which misses (rev-vdW-DF2 was 26% off, mostly too low, and misses). The 14 free-energy barriers to a layer's decomposition on metals were 51% off, mostly too high, which misses, and is no better than guessing one value for all (rev-vdW-DF2 was 50% off, and misses). The worst was four times too high, in a perfect layer that left its fragments no free site, and 3 more layers gave no value. The 10 chances that a precursor reacts at a collision were 4.2 decades off, too high in 8, which misses, and is no better than guessing one value for all (rev-vdW-DF2 was 4.0 decades off, too high in 8, and misses). About half of those references are our estimates from the dose that saturates a face, whereas the calculation is for its best site. The 12 chances that H₂ or CH₄ reacts at a collision with a metal were 1.6 decades off, too high in 12, which passes (rev-vdW-DF2 was 1.0 decades off, too high in 10, and passes). The 43 full layers' densities were 27% off, which misses. On metals the outcome was right for 42 of 43 molecules that react on heating, and 18 of 27 that leave whole, which misses. Another 5 of its slowest cases hadn't ended. No rate was checked for a precursor of Mo, Ru or Hf, on a native oxide, or for any precursor on a layer. The agreement is also counted without RPBE, for lack of a dispersion term. These are calculated steps on ideal slabs, and no forecast of whether or where a film grows, even where the methods agree. A rule that we built on such steps called 22 of 50 published cases of selective deposition rightly (44%), where always saying “no selectivity” gets 25."}], "members": [{"member": "amorphous HfO₂ with 6.7 OH per nm²", "note": "toluidine + OH* → C₇H₈N* + H₂O, up to 4.2 per nm². Its own record lists a doubt.", "r²SCAN+rVV10": 0.29, "rev-vdW-DF2": 0.33, "optB88-vdW": 0.16, "HSE06-D3(BJ)": 0.1, "ωB97M-V": 0.16}, {"member": "amorphous SiO₂ with 4.1 OH per nm²", "note": "toluidine + OH* → C₇H₈N* + H₂O, up to 3.4 per nm². Its own record lists a doubt.", "r²SCAN+rVV10": 0.14, "rev-vdW-DF2": 0.12, "optB88-vdW": -0.05, "HSE06-D3(BJ)": -0.01, "ωB97M-V": 0.01}, {"member": "bare Mo(110)", "note": "toluidine → C₇H₈N* + ½ H₂ (scission of one of its C–H bonds), up to 2.0 per nm².", "r²SCAN+rVV10": -3.17, "rev-vdW-DF2": -2.86, "optB88-vdW": -2.6, "RPBE": -0.55}, {"member": "bare Ru(0001)", "note": "toluidine → C₇H₈N* + ½ H₂ (scission of its N–H bond), up to 1.9 per nm².", "r²SCAN+rVV10": -2.86, "rev-vdW-DF2": -2.46, "optB88-vdW": -2.26, "RPBE": -0.11}, {"member": "bare TiN(100)", "note": "toluidine → C₇H₈N* + ½ H₂ (scission of its N–H bond at the face's N), up to 5.6 per nm². Its own record lists a doubt.", "r²SCAN+rVV10": -1.15, "rev-vdW-DF2": -0.9, "optB88-vdW": -1.2, "RPBE": 0.88}, {"member": "bare W(110)", "note": "toluidine → C₇H₈N* + ½ H₂ (scission of one of its C–H bonds), up to 2.0 per nm².", "r²SCAN+rVV10": -3.04, "rev-vdW-DF2": -2.59, "optB88-vdW": -2.27, "RPBE": -0.26}]}]}